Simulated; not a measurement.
{"formula": "AgGaO2", "space_group": "Pna2_1", "property": "effective masses", "method": {"name": "r²SCAN without spin–orbit coupling or phonons, as the bare bands' conductivity masses, averaged over each edge's carriers at 300 K", "program": "The DFT code and BoltzTraP2 26.3.1"}, "notes": ["A carrier's mass is the harmonic mean over directions.", "The distance to the next band is the least at one k-point, among the states within 0.1 eV of the edge.", "Coordinates of k are in the reciprocal axes of the conventional cell.", "The remaining notes are on the crystal's structure and ground state.", "A real form can lie above another if it is made at high pressure or temperature. DFT can also misrank two forms, as r²SCAN puts rutile above anatase, and hcp Co above bcc.", "r²SCAN puts Cu's and Ag's filled d levels too high, so such a compound's gap is typically 0.8 to 1.5 eV too narrow, and can close."], "caution": "Some of these results are doubtful; see the notes after them.", "structure": {"cell": {"a": 5.532, "b": 7.162, "c": 5.502}, "sites": [["Ag", "4a", 0.0474, 0.1288, 0], ["Ga", "4a", 0.0622, 0.6243, 0.0039], ["O", "4a", 0.0396, 0.5815, 0.3334], ["O", "4a", 0.1177, 0.1672, 0.4269]], "relaxed_in": "r²SCAN", "starting_structure": "a measured one from the Crystallography Open Database"}, "values": {"electron_mass_mₑ": 0.26, "electron_masses_by_direction_mₑ": {"along b": 0.21, "along c": 0.27, "along a": 0.3}, "electron_density_of_states_mass_mₑ": 0.25, "effective_density_of_conduction_states_at_300_K_per_cm3": 3.1e+18, "conduction_bottom_at": "Γ", "distance_to_the_next_conduction_band_eV": 3.77, "hole_mass_mₑ": 6.4, "hole_masses_by_direction_mₑ": {"along b": 4.4, "along c": 6.8, "along a": 10}, "hole_density_of_states_mass_mₑ": 20, "effective_density_of_valence_states_at_300_K_per_cm3": 2.2e+21, "valence_top_at": "near k = (0.48, 0.5, 0.34)", "distance_to_the_next_valence_band_eV": 0.0}, "ground_state": {"method": "r²SCAN", "program": "dft", "energy_above_hull_meV_per_atom": 89, "magnetic_order": "none"}, "notes_on_the_results": {"notes": ["The valence band comes within 0.02 eV of its top at a point near k = (0.35, 0.5, 0.32) too.", "The gap of these bands, 0.72 eV, is well under HSE06's with spin–orbit coupling, 1.78, so a light band's mass is probably too light.", "The remaining notes are on the crystal's structure and ground state.", "The crystal lies 89 meV per atom above another structure of this formula, one from the Materials Project in space group P6_3/mmc."], "on_the_method": {"known_error": "We have no test on bands as narrow as its holes', whose masses depend strongly on the functional, and whose real carriers often hop as small polarons."}}, "run_times": {"this_property": ["r²SCAN single point with band energies, 6 runs (16 atoms, 96 k-points): from 24 s (bands at 60 k-points) to 59 s (bands at 320 k-points) on 16 vCPUs, summing to 4.5 min.", "r²SCAN single point with band energies (16 atoms, 96 k-points, bands at 1 k-point): 22 s on 4 vCPUs (AMD EPYC).", "BoltzTraP2, band interpolation and Boltzmann transport (16 atoms, 9 bands, 674 irreducible k-points): 34 s on 4 vCPUs (Intel Xeon).", "Together these used 76 vCPU-minutes."]}}